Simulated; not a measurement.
{"formula": "Sr2CaZn", "space_group": "P4/mmm", "property": "electric field gradients and quadrupole couplings", "method": {"name": "r²SCAN", "program": "dft", "known_error": "In our tests on 74 crystals, 83 quadrupole couplings of various elements lay typically 10% from the measured ones, and within 25% four times in five, though small ones can be far off."}, "notes": ["The gradients are for atoms at rest. Vzz is the tensor's principal value of largest size. A coupling is the size of eQVzz/h, for the isotope's tabulated quadrupole moment Q (Stone, IAEA, INDC(NDS)-0833, 2021)."], "caution": "Some of these results are doubtful; see the notes after them.", "values": {"sites": {"Sr": {"Vzz_1e21_V_per_m2": -0.09, "asymmetry": 0.0, "isotope": "87Sr", "quadrupole_coupling_size_MHz": 0.664, "highest_NQR_line_MHz": 0.111}, "Ca": {"Vzz_1e21_V_per_m2": -0.15, "asymmetry": 0.0, "isotope": "43Ca", "quadrupole_coupling_size_MHz": 0.147, "highest_NQR_line_MHz": 0.031}, "Zn": {"Vzz_1e21_V_per_m2": 0.42, "asymmetry": 0.0, "Vzz_axis": "along c", "isotope": "67Zn", "quadrupole_coupling_size_MHz": 1.24, "highest_NQR_line_MHz": 0.373}}}, "structure": {"cell": {"a": 3.949, "c": 9.981}, "sites": [["Sr", "2g", 0, 0, 0.3125], ["Ca", "1c", 0.5, 0.5, 0], ["Zn", "1d", 0.5, 0.5, 0.5]], "relaxed_in": "r²SCAN", "starting_structure": "a calculated one from the Alexandria database"}, "ground_state": {"method": "r²SCAN", "program": "dft", "energy_above_hull_meV_per_atom": 39, "magnetic_order": "none"}, "notes_on_the_results": {"notes": ["At Sr and Ca, a coarser mesh of k-points may change the gradient by up to a quarter, or by 0.04 × 10²¹ V/m² where it is small."]}, "run_times": {"this_property": ["r²SCAN single point with electric field gradients (4 atoms, 6,272 k-points): 11 s on 16 vCPUs (AMD EPYC).", "r²SCAN single point with electric field gradients (4 atoms, 2,560 k-points): 17 s on 4 vCPUs (AMD EPYC).", "Together these used 4.1 vCPU-minutes."]}}